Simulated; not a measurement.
{"material": "amorphous SiO₂/largely crystalline HfO₂ with an oxide layer of 50% Ra and 50% Th", "family": "dipole layers between amorphous silica and largely crystalline hafnia", "design": {"dopant": "Ra", "codopant": "Th", "share": 50}, "added_cations_1e14_per_cm2": {"Ra": 3.63, "Th": 3.63}, "method": "Learned potentials made this structure. NEP89 quenched the two films, and PET-MAD relaxed them, and then, with every mass set to 25 u, melted the middle of the stack at 5000 K, held it at 3200 K for 4.5 ps, cooled it to 1400 K in 9 ps and then to 100 K, and relaxed it. r²SCAN at 500 eV (PAW, Γ point, dipole correction) then relaxed it for up to 12 steps, towards 0.12 eV/Å. Atoms tagged 0 stayed where the potentials put them, and those tagged 2 moved as one body. The undoped stacks' and crystalline oxides' values were calculated beforehand in the DFT code, with the same PAW files. A threshold shift is the vacuum step of a blank, which is the same stack with a layer of HfO₂, less this stack's.", "check_against_measurements": "This method missed its check: for six elements, differences between mean shifts were 0.32 V off, where 0.25 was allowed and predicting no change gives 0.44. That supports a large change's direction, and not its size. The other quantities are unchecked. No measured shift was compared for Ra. No measured shift was compared for Th.", "limits": "There is no silicon channel, gate metal or fixed charge, and the layer was put at the interface by hand. The potentials have no explicit long-range electrostatics. PET-MAD's energies favour large dipoles more than r²SCAN's do, so it probably exaggerates differences between layers. The slab's free faces can set its gap. The melt's height is fixed by an assumed volume for each oxide, which the added thickness mostly repeats.", "note": "This is one small glass. Its step scatters from glass to glass by 0.6 to 1.2 V, depending on the layer, so only the mean of many is a prediction. A state's shares are as the DFT code divides it among the atoms, and another division would give other shares.", "zero_of_the_shifts": "The blank only adds HfO₂ to HfO₂, which should shift nothing, yet its vacuum step lies 0.26 ± 0.05 V from that of the stack with no layer, for an unknown cause. So the zero of these shifts is unsure by about that much, and those from the blank were mostly more negative than the measured ones.", "threshold_shift_of_all_cells_V": {"mean": -0.759, "standard_error": 0.076, "cells": 128, "mean_from_the_stack_with_no_layer": -0.494}, "r2SCAN": {"vacuum_step_hafnia_less_silica_eV": -1.724, "slab_gap_eV": 3.917, "highest_filled_state_shares": {"Si": 0.01, "O": 0.94, "Hf": 0.03, "Th": 0.01, "Ra": 0.01}, "lowest_empty_state_shares": {"Si": 0.0, "O": 0.41, "Hf": 0.58, "Th": 0.0, "Ra": 0.0}, "threshold_shift_V": 0.216, "largest_force_left_eV_per_angstrom": 0.09, "dopants": {"Ra": {"effective_coordination_number": 6.1, "oxygen_bond_angstrom": 2.826, "share_of_its_oxygens_on_Si": 0.33, "share_of_its_oxygens_on_Hf": 0.75}, "Th": {"effective_coordination_number": 5.96, "oxygen_bond_angstrom": 2.369, "share_of_its_oxygens_on_Si": 0.58, "share_of_its_oxygens_on_Hf": 0.54}}, "Si_O_Si_bridges": 40, "oxygens_on_one_Si": 16, "O_O_bonds": 0}, "structure_from_the_learned_potentials": {"cell_angstrom": [10.5, 10.5, 30.0], "elements": "Si O O O O O O Si O Si O O Si O Si Si O O O O O O O Si O Si Si Si O Si O O Si O Si O O O Si Si O O O O O O Si Si O O O O O O Si Si O O O O O Si Si O O O O Si O Si O Si O Hf Hf O Hf Hf Hf O O Hf Hf O O Hf Hf O Hf O O O O O O O Hf O Hf Hf O O O Hf O O O O O O Hf O O Hf O O O Hf O O O Hf O O O Hf O Hf O O O O O O O Hf Hf O Hf Hf O O O O Th O O Ra Ra O Ra Th O O Th O O O Ra Th O O O O", "tags": "00010101010100010110011010101001110000010110100111100011001011001011111012222121222122121121212221111221221122111111122222211221112121211221211111111111111111111111", "positions_angstrom": [[4.192, 7.309, 6.268], [10.113, 2.678, 6.944], [5.676, 0.878, 5.146], [4.144, 4.967, 12.515], [7.445, 2.252, 6.651], [4.913, 6.112, 10.091], [2.158, 2.069, 6.422], [5.906, 7.796, 12.772], [2.629, 6.923, 6.04], [10.364, 4.462, 11.665], [1.363, 6.406, 8.368], [0.976, 8.206, 10.457], [7.486, 5.762, 8.602], [6.693, 7.176, 8.489], [5.198, 10.013, 5.965], [8.123, 0.359, 9.74], [8.448, 8.192, 6.401], [7.667, 5.255, 10.134], [9.099, 5.222, 12.433], [10.499, 6.681, 6.001], [5.989, 3.708, 5.278], [5.46, 2.164, 13.545], [6.945, 6.708, 12.217], [3.377, 1.341, 7.218], [8.595, 0.364, 17.242], [1.363, 6.176, 6.74], [7.892, 9.84, 16.205], [5.959, 2.256, 6.028], [5.165, 8.745, 9.909], [1.162, 3.162, 7.104], [6.44, 9.789, 6.986], [8.13, 1.9, 13.069], [1.195, 6.644, 9.97], [9.09, 0.379, 11.061], [8.837, 1.728, 7.248], [5.156, 6.067, 5.908], [8.263, 9.516, 8.804], [6.666, 4.734, 7.648], [5.213, 7.354, 9.106], [9.426, 1.584, 12.144], [4.788, 8.552, 5.362], [4.058, 0.018, 11.493], [9.774, 2.966, 11.326], [4.737, 2.256, 7.128], [6.557, 0.482, 10.231], [1.644, 3.34, 8.659], [6.424, 5.077, 6.054], [5.454, 9.975, 10.88], [7.344, 3.572, 14.988], [6.799, 4.046, 12.354], [2.5, 6.245, 10.839], [8.926, 6.031, 7.919], [8.643, 1.626, 8.856], [3.774, 10.405, 6.634], [6.933, 2.934, 13.566], [7.602, 5.299, 11.755], [4.245, 7.67, 7.865], [7.83, 5.786, 5.553], [0.154, 0.937, 13.023], [1.404, 4.589, 6.417], [0.026, 7.049, 16.016], [10.423, 8.539, 15.377], [8.938, 6.659, 6.408], [8.978, 0.225, 6.636], [10.48, 1.767, 15.746], [2.813, 1.052, 8.715], [0.139, 5.478, 10.434], [2.367, 2.283, 9.682], [1.561, 1.442, 10.848], [3.966, 6.122, 11.431], [4.371, 7.49, 12.262], [8.029, 9.513, 7.194], [4.593, 8.303, 18.459], [9.455, 1.452, 24.428], [4.207, 9.286, 23.327], [0.708, 7.847, 24.851], [5.956, 1.451, 24.428], [4.044, 10.243, 17.567], [9.455, 6.702, 24.426], [4.147, 1.564, 20.426], [2.457, 8.169, 23.034], [7.705, 9.289, 23.33], [2.456, 6.699, 24.424], [4.154, 6.645, 20.649], [0.703, 5.406, 24.793], [0.706, 4.035, 23.325], [9.386, 4.984, 20.246], [7.701, 5.408, 24.8], [2.512, 0.504, 20.806], [1.073, 1.696, 20.304], [7.707, 2.601, 24.854], [9.323, 2.926, 19.22], [5.956, 2.921, 23.038], [0.235, 3.936, 21.207], [7.707, 7.85, 24.854], [4.205, 7.847, 24.852], [7.704, 4.038, 23.328], [3.467, 3.093, 10.505], [6.826, 8.489, 18.918], [5.836, 0.602, 20.791], [7.528, 9.125, 20.989], [2.456, 2.919, 23.033], [4.204, 2.598, 24.852], [1.183, 0.442, 14.952], [7.701, 0.159, 24.802], [9.444, 0.2, 22.843], [4.01, 9.251, 15.903], [9.731, 5.331, 18.227], [0.708, 2.597, 24.852], [2.452, 0.195, 22.842], [3.192, 8.108, 19.859], [7.649, 4.498, 21.093], [4.58, 4.064, 21.15], [3.23, 2.819, 16.634], [2.692, 3.448, 14.876], [4.404, 4.14, 17.496], [1.842, 7.121, 18.705], [0.706, 9.285, 23.326], [9.455, 8.173, 23.039], [5.951, 0.198, 22.842], [0.703, 0.156, 24.795], [4.206, 4.036, 23.325], [2.453, 5.444, 22.841], [5.885, 10.416, 18.908], [6.66, 6.543, 19.26], [5.956, 6.699, 24.427], [5.95, 5.448, 22.84], [5.793, 5.508, 20.82], [0.556, 9.56, 16.502], [6.927, 0.243, 15.277], [4.206, 0.156, 24.798], [2.549, 10.041, 18.998], [5.957, 8.172, 23.039], [9.595, 0.2, 19.856], [9.444, 5.448, 22.841], [9.469, 1.911, 20.899], [9.547, 8.853, 20.638], [9.456, 2.923, 23.039], [2.456, 1.45, 24.425], [10.445, 7.107, 18.118], [4.206, 5.405, 24.797], [0.972, 9.295, 21.198], [7.475, 1.662, 20.912], [8.879, 8.991, 15.206], [0.246, 1.142, 17.961], [0.793, 9.008, 14.057], [5.863, 8.052, 14.331], [2.463, 4.374, 19.791], [4.838, 6.565, 16.235], [2.754, 0.618, 13.662], [10.292, 4.29, 15.184], [3.184, 3.0, 12.694], [6.968, 8.688, 16.959], [2.368, 0.833, 16.626], [5.06, 10.426, 14.276], [4.144, 9.498, 21.176], [4.79, 1.378, 16.635], [1.081, 4.221, 12.69], [6.932, 2.671, 17.499], [1.698, 9.949, 11.72], [10.113, 6.872, 20.328], [8.97, 8.393, 18.714], [6.221, 9.332, 12.219], [1.56, 3.09, 17.679]]}, "structure_after_r2SCAN": {"cell_angstrom": [10.5, 10.5, 30.0], "elements": "Si O O O O O O Si O Si O O Si O Si Si O O O O O O O Si O Si Si Si O Si O O Si O Si O O O Si Si O O O O O O Si Si O O O O O O Si Si O O O O O Si Si O O O O Si O Si O Si O Hf Hf O Hf Hf Hf O O Hf Hf O O Hf Hf O Hf O O O O O O O Hf O Hf Hf O O O Hf O O O O O O Hf O O Hf O O O Hf O O O Hf O O O Hf O Hf O O O O O O O Hf Hf O Hf Hf O O O O Th O O Ra Ra O Ra Th O O Th O O O Ra Th O O O O", "tags": "00010101010100010110011010101001110000010110100111100011001011001011111012222121222122121121212221111221221122111111122222211221112121211221211111111111111111111111", "positions_angstrom": [[4.192, 7.309, 6.268], [10.113, 2.678, 6.944], [5.676, 0.878, 5.146], [4.09, 5.021, 12.518], [7.445, 2.252, 6.651], [4.883, 6.107, 10.07], [2.158, 2.069, 6.422], [5.86, 7.837, 12.736], [2.629, 6.923, 6.04], [10.289, 4.463, 11.629], [1.363, 6.406, 8.368], [0.925, 8.202, 10.436], [7.486, 5.762, 8.602], [6.693, 7.176, 8.489], [5.198, 10.013, 5.965], [8.081, 0.366, 9.724], [8.448, 8.192, 6.401], [7.655, 5.268, 10.126], [9.04, 5.223, 12.424], [10.499, 6.681, 6.001], [5.989, 3.708, 5.278], [5.366, 2.196, 13.513], [6.903, 6.737, 12.202], [3.377, 1.341, 7.218], [8.437, 0.314, 17.181], [1.363, 6.176, 6.74], [7.72, 9.817, 16.133], [5.959, 2.256, 6.028], [5.168, 8.761, 9.872], [1.162, 3.162, 7.104], [6.44, 9.789, 6.986], [8.014, 1.899, 12.992], [1.154, 6.643, 9.963], [9.038, 0.371, 11.045], [8.837, 1.728, 7.248], [5.156, 6.067, 5.908], [8.263, 9.516, 8.804], [6.666, 4.734, 7.648], [5.213, 7.354, 9.106], [9.333, 1.604, 12.106], [4.788, 8.552, 5.362], [4.012, 0.005, 11.467], [9.686, 2.977, 11.28], [4.737, 2.256, 7.128], [6.51, 0.507, 10.182], [1.644, 3.34, 8.659], [6.424, 5.077, 6.054], [5.417, 9.991, 10.85], [7.289, 3.62, 14.885], [6.712, 4.066, 12.287], [2.457, 6.238, 10.826], [8.926, 6.031, 7.919], [8.643, 1.626, 8.856], [3.774, 10.405, 6.634], [6.842, 2.957, 13.495], [7.546, 5.317, 11.742], [4.245, 7.67, 7.865], [7.83, 5.786, 5.553], [0.066, 0.977, 12.98], [1.404, 4.589, 6.417], [-0.106, 7.079, 15.976], [10.271, 8.553, 15.31], [8.938, 6.659, 6.408], [8.978, 0.225, 6.636], [10.312, 1.788, 15.674], [2.813, 1.052, 8.715], [0.084, 5.488, 10.412], [2.364, 2.287, 9.683], [1.508, 1.468, 10.813], [3.929, 6.145, 11.407], [4.336, 7.543, 12.175], [8.029, 9.513, 7.194], [4.335, 8.312, 18.375], [9.113, 1.45, 24.356], [3.866, 9.284, 23.254], [0.367, 7.844, 24.779], [5.614, 1.448, 24.356], [3.781, 10.259, 17.471], [9.113, 6.7, 24.354], [3.816, 1.569, 20.388], [2.115, 8.167, 22.962], [7.363, 9.286, 23.258], [2.115, 6.696, 24.352], [3.88, 6.672, 20.611], [0.361, 5.404, 24.721], [0.364, 4.033, 23.253], [9.043, 4.976, 20.134], [7.359, 5.406, 24.728], [2.184, 0.495, 20.73], [0.756, 1.695, 20.234], [7.366, 2.598, 24.782], [8.978, 2.916, 19.135], [5.615, 2.919, 22.966], [-0.132, 3.942, 21.135], [7.366, 7.848, 24.782], [3.864, 7.845, 24.78], [7.363, 4.036, 23.256], [3.46, 3.086, 10.513], [6.558, 8.513, 18.841], [5.507, 0.611, 20.716], [7.206, 9.124, 20.925], [2.115, 2.916, 22.961], [3.862, 2.595, 24.78], [1.016, 0.477, 14.892], [7.36, 0.157, 24.73], [9.102, 0.197, 22.771], [3.81, 9.269, 15.818], [9.481, 5.329, 18.121], [0.367, 2.595, 24.78], [2.11, 0.192, 22.77], [2.94, 8.104, 19.752], [7.33, 4.496, 21.04], [4.259, 4.074, 21.118], [3.043, 2.86, 16.624], [2.584, 3.525, 14.865], [4.194, 4.16, 17.504], [1.557, 7.099, 18.687], [0.365, 9.283, 23.254], [9.113, 8.171, 22.966], [5.61, 0.196, 22.77], [0.361, 0.154, 24.723], [3.864, 4.034, 23.253], [2.111, 5.442, 22.769], [5.604, 10.428, 18.838], [6.391, 6.572, 19.204], [5.615, 6.697, 24.355], [5.608, 5.445, 22.768], [5.482, 5.493, 20.744], [0.376, 9.607, 16.411], [6.793, 0.274, 15.223], [3.865, 0.154, 24.726], [2.259, 10.042, 18.923], [5.616, 8.17, 22.967], [9.282, 0.213, 19.803], [9.102, 5.446, 22.769], [9.129, 1.918, 20.817], [9.229, 8.864, 20.561], [9.114, 2.921, 22.966], [2.115, 1.447, 24.353], [10.177, 7.105, 18.064], [3.864, 5.403, 24.725], [0.638, 9.302, 21.142], [7.136, 1.673, 20.88], [8.709, 8.954, 15.145], [0.024, 1.186, 17.882], [0.641, 9.012, 13.988], [5.734, 8.09, 14.289], [2.134, 4.419, 19.776], [4.719, 6.608, 16.226], [2.639, 0.641, 13.633], [10.108, 4.37, 15.128], [3.083, 3.071, 12.709], [6.751, 8.702, 16.886], [2.148, 0.868, 16.598], [4.916, 10.449, 14.228], [3.818, 9.499, 21.118], [4.564, 1.367, 16.532], [1.009, 4.214, 12.639], [6.775, 2.568, 17.299], [1.611, 9.969, 11.692], [9.769, 6.856, 20.251], [8.71, 8.409, 18.636], [6.2, 9.366, 12.182], [1.35, 3.111, 17.642]]}, "run_times": ["melt and quench of 2 cells with the learned potential PET-MAD, 64 runs (164 atoms): 2,146 to 8,077 s each on 4 vCPUs (AMD EPYC, Intel Xeon).", "r²SCAN relaxation, 128 runs (164 atoms): 296 to 2,464 s each on 16 vCPUs (AMD EPYC, Intel Xeon).", "HSE06 single point, 4 runs (164 atoms): 992 to 1,272 s each on 16 vCPUs (Intel Xeon)."]}